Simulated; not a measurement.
{"property": "binding of a point defect to a dislocation", "host": "InP", "host_structure": "zinc-blende", "dislocation": "90° Shockley partial", "burgers_vector": "1/6⟨112⟩, 2.41 Å long", "line": "⟨110⟩", "glide_plane": "{111}", "core": "P core", "form": "glide set, with the double-period reconstruction", "defect": "In vacancy", "series": ["Substitutes for In, and its vacancy, at the 90° Shockley partial (P core; double period) in InP, by defect", "In vacancy at the dislocations of InP, by dislocation"], "definition": "The defect's energy in the perfect crystal less that at its best place found at the core, each over the same cell without it, so that a positive value means attraction. The defect is defined by the atoms added and removed, and may take any shape. The main value has the Fermi level at the middle of each method's own gap, and on each side the charge that HSE06 makes stable there, among those found. The cores' own bands keep their filling.", "cell": "A periodic cell of 576 atoms, 16.7 Å long along the line, has two straight dislocations of opposite sign, joined by a ribbon of intrinsic stacking fault. Each lies 20 Å from the nearest other, and the cell was strained to cancel its mean stress, except along the line. The two cores are chemically unlike, and can carry opposite charges, which shifts each one's electrostatic potential. One dislocation takes the defect.", "method": "Plane-wave PAW DFT in our DFT code, at 0 K, with no vibrations or spin–orbit coupling. Every run has a cutoff of 330 eV (the middle of its fade, and below the program's default for many elements) and Gaussian smearing of 0.01 eV. r²SCAN relaxed the structures, at its own lattice. The values in HSE06 and a dielectric-dependent r²SCAN hybrid (10.3% exact exchange, which is 1/ε∞ in r²SCAN) are single points on those. Each supercell's energy follows our DFT code's search for lower electronic states, magnetic ones included. The reference is a perfect supercell of 576 atoms with the same length along the line. Forces are under 0.02 eV/Å, at the k-point (¼, ¼, ¼). Charged cells have Kumagai and Oba's correction, with r²SCAN's static permittivity (a mean of 12.7), and the two cells are aligned by the potential at the atoms farthest from the cores. A charge counts only where our own test finds its carriers bound to the defect, and not spread through the cell or along a core. A carrier that only a hybrid's own relaxation would trap is missed.", "search": "At the core the learned potential PET-MAD made 65 relaxations, from unlike sites and from random leaps. At each charge of the main search another learned potential relaxed 45 starts. In 100 more in all, a neighbour had filled the vacancy. DFT relaxed 31 structures: the lowest of those and some sites picked for their strain or bonding, and at other charges its own lowest and some with a bond opened. The perfect crystal was searched likewise, with 25 in DFT.", "known_errors": "This kind of calculation missed its small check against measurements. In Si, r²SCAN binds neutral O 44% and neutral B 90% more strongly than measured, and neutral Au 53% more weakly, though measurements average over sites. A weaker check of sites, mostly against images of nitride alloys, passed with 9 of 10: in eight cases in GaN, AlN and diamond (four from one experiment) r²SCAN puts the solute on the observed side of the core, as its size alone would, and in GaN it picks the dislocation that gathers more Al, but not the one that gathers more Mg. Binding energies in other hosts, and the charge levels, are unchecked. In 15 repeats, a cell with 1.8 times the atoms changed r²SCAN's binding by 0.025 eV (3%) on average, and by up to 0.08 eV (20%) for a charged dopant in GaAs. In 5, a longer line changed it by 0.016 eV (1%) on average. In 29 random cases, two searches from different seeds, one twice as wide and neither with exchanges of atoms, gave main values within 0.05 eV in 25. For a vacancy and an interstitial in SiC they differed by 0.6 and 0.7 eV (19 and 66%). In 6 cases the energy at some charge differed by over 0.1 eV, so the other charges and the levels are less sure. On 67 bindings in 14 semiconductors, r²SCAN in VASP differed by 0.024 eV (2%) on average, and at most by 0.18 eV (43%), for Cu in InP. That leaves out five in which VASP ended in another spin state, and those in which it gave no value. In 58 tests of r²SCAN, PBEsol and RPBE on small cells, these settings gave forces within 0.5% of those at 600 eV with the default cores.", "doubts": ["A charged defect's binding here includes the electrostatic potential of a charged line, which depends on the distance to the other core, and in a real crystal on its screening."], "charge": {"at_the_core": -1, "in_the_perfect_crystal": 1}, "binding_energy_eV": {"r²SCAN": 1.56, "HSE06": 1.36, "dielectric-dependent r²SCAN hybrid": 1.59}, "agreement": "All find attraction. They span 0.23 eV, or 15% of their mean size.", "by_charge": {"+3": {"r²SCAN at the core": "changes the other dislocation's bonds, probably by passing carriers to it", "r²SCAN in the perfect crystal": "1 P + 3 In at 2.58–3.09 Å from the defect's middle, 0.0 μB"}, "+2": {"r²SCAN at the core": "not calculated", "r²SCAN in the perfect crystal": "3 In + 1 P at 2.59–2.72 Å from the defect's middle, 1.0 μB, and metastable, as freeing carriers to a band gains 0.14 eV"}, "+1": {"r²SCAN at the core": "1 P + 1 In at 2.05–2.22 Å from the defect's middle, 0.0 μB", "r²SCAN in the perfect crystal": "3 In + 1 P at 2.10–2.80 Å from the defect's middle, 0.0 μB", "binding_eV": {"r²SCAN": 1.19, "HSE06": 1.19}}, "0": {"r²SCAN at the core": "1 In + 1 P at 2.00–2.18 Å from the defect's middle, 1.0 μB, and metastable, as freeing carriers to a band gains 0.07 eV", "r²SCAN in the perfect crystal": "3 In + 1 P at 1.89–2.63 Å from the defect's middle, 1.0 μB"}, "−1": {"r²SCAN at the core": "2 P + 2 In at 2.06–2.67 Å from the defect's middle, 0.0 μB", "r²SCAN in the perfect crystal": "4 P at 2.24–2.58 Å from the defect's middle, 2.0 μB, and metastable, as freeing carriers to a band gains 0.08 eV"}, "−2": {"r²SCAN at the core": "2 In + 2 P at 2.11–2.64 Å from the defect's middle, 1.0 μB, and metastable, as freeing carriers to a band gains 0.07 eV", "r²SCAN in the perfect crystal": "4 P at 2.24–2.59 Å from the defect's middle, 1.0 μB"}, "−3": {"r²SCAN at the core": "4 P at 2.26–2.69 Å from the defect's middle, 0.0 μB", "r²SCAN in the perfect crystal": "4 P at 2.24 Å from the defect's middle, 0.0 μB", "binding_eV": {"r²SCAN": 1.82, "HSE06": 1.94}}}, "charge_levels": {"about": "Transitions between the charges that count, in eV above the perfect crystal's valence edge, so with no shallow, hydrogen-like ones. HSE06 has only the charges that r²SCAN makes stable in or near its gap, at the core or in the crystal. The core's are given only within the window in which the clean core stays neutral, as judged by the clean array's bands and by opening a bond to trap two carriers. Here it's narrowed by a deeper trap, which separate runs found by relaxing a guest's charged form without the guest.", "r²SCAN": {"crystal's_gap": 1.03, "in_the_perfect_crystal": {"+3/+1": 0.07, "+1/−3": 0.79}, "window": [0.49, 0.97], "at_the_core": "none found", "binding_eV_with_the_Fermi_level_at_the_window's_ends": [1.51, 1.82]}, "HSE06": {"crystal's_gap": 1.36, "in_the_perfect_crystal": {"+3/+1": 0.39, "+1/−3": 1.08}, "window": [0.55, 1.23], "at_the_core": {"+1/−1": 0.6, "−1/−3": 1.18}, "binding_eV_with_the_Fermi_level_at_the_window's_ends": [1.19, 1.94]}}, "by_place": {"about": "r²SCAN's binding at each unlike place that it relaxed, with the charge −3 there and in the perfect crystal. A vacancy that hopped has no volume here.", "columns": ["x from the core's middle (Å)", "y", "the clean site's volume (% over the crystal's)", "nearest atoms", "binding (eV)"], "rows": [[-0.6, 0.9, 4.4, "4 P at 2.26–2.69 Å from the defect's middle", 1.82], [0.8, 1.0, 3.9, "4 P at 2.26–2.59 Å from the defect's middle", 1.73], [0.9, -0.1, null, "2 In + 2 P at 1.97–2.57 Å from the defect's middle", 1.34], [-0.7, -0.1, null, "2 In + 2 P at 1.94–2.61 Å from the defect's middle", 1.32], [-0.4, 0.6, 4.4, "3 P + 1 In at 1.13–2.81 Å from the defect's middle", 0.58], [-11.9, -9.3, 0.0, "4 P at 2.23–2.26 Å from the defect's middle", 0.02, "between the dislocations"]]}, "structures_in_r²SCAN": {"about": "Of the main states. Atoms are given in Å from the middle of the defect, with z along the line, and at the core y normal to {111}. The crystal's nearest neighbours are 2.56 Å apart.", "clean_core": {"period_ang": 8.35, "in_8.35_ang_of_line": {"rings_of_3_4_5_or_7_atoms": {"5": 4, "7": 8}, "atoms_without_their_four_usual_neighbours": {"P bonded to 3 In and 1 P": 4}}, "shortest_and_longest_bonds_ang": {"In–P": [2.49, 2.71], "P–P": [2.24, 2.24]}, "least_and_greatest_bond_angle_deg": [92, 133]}, "at_the_core": {"ang_from_the_core's_middle": 0.8, "side": "level with its middle", "nearest_atoms": "2 P + 2 In at 2.06–2.67 Å from the defect's middle", "moment_added_to_the_cell_muB": 0.0, "charge_correction_eV": 0.05, "atoms": ["P -1.64 0.13 1.24", "In 1.08 0.98 1.72", "P 0.28 0.13 -2.28", "In 0.70 -2.33 -1.12", "In -2.96 1.02 -0.83", "P -1.85 -0.03 -2.94", "In -2.48 -2.34 1.21", "P 3.52 0.13 1.00", "P 0.87 3.50 1.24", "P 1.76 -3.20 1.13", "P -1.57 -3.38 -0.91", "In 0.91 -2.48 3.45", "P 1.50 -0.11 -4.14", "In -0.30 4.34 -0.99", "P 1.56 -0.03 4.18", "In -3.14 1.03 3.15"]}, "in_the_perfect_crystal": {"nearest_atoms": "3 In + 1 P at 2.10–2.80 Å from the defect's middle", "moment_added_to_the_cell_muB": 0.0, "charge_correction_eV": 0.06, "shape": "An atom of the other element has filled the vacancy, which leaves an antisite and a vacancy of that element.", "atoms": ["In -0.95 0.47 1.82", "In -0.04 -2.10 0.27", "P -1.23 0.89 -2.16", "In 2.66 0.89 0.08", "P -1.14 3.13 1.97", "P 1.11 -3.21 -1.88", "P -3.38 0.16 -2.22", "P -3.50 -0.02 2.03", "P -2.34 -3.31 0.03", "P -0.22 0.16 -4.05", "P -1.28 3.15 -2.24", "P 3.57 -0.01 -2.08", "P 2.37 3.39 -0.01", "P 0.01 -0.04 4.18", "P 1.20 -3.39 2.14", "P 3.64 -0.04 2.18"]}}, "run_times": ["r²SCAN relaxation of the host alone in the dipole's cell, with a search for lower electronic states, in our DFT code (576 atoms): 53 s on one H100.", "a search of a defect's sites and shapes, with the learned potential PET-MAD, 2 runs (576 atoms): 274 to 350 s each on 16 vCPUs (AMD EPYC).", "r²SCAN relaxation of the defect in the dipole's cell, with a search for lower electronic states, in our DFT code, 31 runs (575 atoms): 50 to 676 s each on one H100.", "relaxations with a learned potential, and not DFT, 21 runs (575 atoms): 5 to 10 s each on one shared H100.", "HSE06 single point of the defect in the dipole's cell, with a search for lower electronic states, in our DFT code, 3 runs (575 atoms): 118 to 126 s each on one H100.", "HSE06 single point of the host alone in the dipole's cell, with a search for lower electronic states, in our DFT code (576 atoms): 114 s on one H100.", "r²SCAN relaxation of carriers that the clean core traps, in the dipole's cell, with a search for lower electronic states, in our DFT code (576 atoms): 789 s on one H100.", "r²SCAN relaxation of carriers that the clean core traps, in the dipole's cell, with a search for lower electronic states, in our DFT code (576 atoms): 63 s on one H200.", "HSE06 single point of carriers that the clean core traps, in the dipole's cell, with a search for lower electronic states, in our DFT code (576 atoms): 121 s on one H100.", "dielectric-dependent r²SCAN hybrid single point of the defect in the dipole's cell, with a search for lower electronic states, in our DFT code (575 atoms): 152 s on one H100.", "dielectric-dependent r²SCAN hybrid single point of the host alone in the dipole's cell, with a search for lower electronic states, in our DFT code (576 atoms): 139 s on one H200.", "r²SCAN relaxation of the host alone in the perfect supercell, with a search for lower electronic states, in our DFT code (576 atoms): 46 s on one H100.", "r²SCAN relaxation of the defect in the perfect supercell, with a search for lower electronic states, in our DFT code, 11 runs (575 atoms): 55 to 351 s each on one H200.", "r²SCAN relaxation of the defect in the perfect supercell, with a search for lower electronic states, in our DFT code, 14 runs (575 atoms): 50 to 121 s each on one H100.", "HSE06 single point of the defect in the perfect supercell, with a search for lower electronic states, in our DFT code, 2 runs (575 atoms): 114 to 126 s each on one H100.", "HSE06 single point of the host alone in the perfect supercell, with a search for lower electronic states, in our DFT code (576 atoms): 111 s on one H200.", "HSE06 single point of the defect in the perfect supercell, with a search for lower electronic states, in our DFT code (575 atoms): 113 s on one H200.", "dielectric-dependent r²SCAN hybrid single point of the defect in the perfect supercell, with a search for lower electronic states, in our DFT code (575 atoms): 159 s on one H100.", "dielectric-dependent r²SCAN hybrid single point of the host alone in the perfect supercell, with a search for lower electronic states, in our DFT code (576 atoms): 148 s on one H200."]}